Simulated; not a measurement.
{"formula": "Er2MgSe4", "space_group": "Fd-3m", "property": "point defect", "of": {"defect": "Zr on Er's site"}, "method": {"name": "DD-RSH-CAM supercell at one k-point, with the atoms held where r²SCAN+rVV10 left them after a search in PBEsol, and corrected for its size", "program": "VASP 6.6.1, with our DFT code for the band gap and the permittivities, and pydefect 0.10.1 for the correction", "known_error": "Seventeen donors' levels were 0.19 eV from measured ones on average, but the six deeper than 0.1 eV were 0.4 off and the worst 1.7."}, "notes": ["Charges from +1 to −1 were calculated, in a supercell of 56 atoms whose images lie 11.5 Å apart. There, at one mean-value k-point, away from Γ, VASP relaxed nine defect structures with PBEsol, and then, with r²SCAN+rVV10, the best at each charge that the defect held. A relaxation stops, often at its first step in the second functional, once it is predicted to gain under 4 meV more in the first or 8 meV in the second, and that gain is counted. One that runs out of steps may have up to 50 meV left. The size correction (after Kumagai and Oba) uses a static permittivity of 12.3.", "Where Zr has a partly filled d or f shell, its levels are less sure, since its structures and spins come from semilocal functionals, and a hybrid too can misplace such a shell.", "Only the nearest neighbours are listed, so longer bonds may be left out.", "The remaining notes are on the crystal's structure and ground state.", "Er is calculated as trivalent, with its 4f electrons held in the core, so their moment and levels are left out. Its PAW file is pslibrary's, regenerated with an added f projector that was set by agreement with VASP.", "The gap in r²SCAN+rVV10 is typically 20 to 30% too narrow, by our tests."], "caution": "The crystal's structure or ground state is in some doubt; see the notes after the results.", "values": {"host_band_gap_eV": 2.63, "stable_charges": [1, 0], "further_charges_may_be_stable": true, "transition_levels": [{"charges": "+1/0", "above_valence_band_eV": 2.17, "below_conduction_band_eV": 0.46}]}, "structure": {"origin_choice": 2, "cell": {"a": 11.488}, "sites": [["Er", "16c", 0, 0, 0], ["Mg", "8b", 0.375, 0.375, 0.375], ["Se", "32e", 0.2452, 0.2452, 0.2452]], "relaxed_in": "r²SCAN+rVV10", "starting_structure": "a calculated one from the Materials Project"}, "ground_state": {"method": "r²SCAN+rVV10", "program": "our DFT code", "energy_above_hull_meV_per_atom": 4, "magnetic_order_without_4f_moments": "none"}, "notes_on_the_results": {"notes": ["VASP then ran DD-RSH-CAM on three of the defect's structures and on the perfect cell, with the atoms held. Those are the states that were stable in r²SCAN or might become so, with any other spin that lay lowest in PBEsol but that neither of the two could hold, and the hybrid hasn't tested any other charge. The valence-band top is the perfect cell's highest level, moved by r²SCAN's step from its k-point to the true top, and the gap of 2.6 eV is DD-RSH-CAM's by our DFT code. The 4f electrons of Er are held in the core, so any band edge, level or trapping that they would bring is left out. DD-RSH-CAM's share of exact exchange falls from 100% at short range to 18% at long range, which is the inverse of the crystal's electronic permittivity, and is half way between at 0.4 Å.", "As the Fermi level rises through the gap, the defect's charge goes from +1 to 0. (+1/0) lies 2.17 eV above the valence-band top and 0.46 eV below the conduction-band bottom. No negative state was found to be stable in the gap (but no starting structure put a second electron into the first one's distortion).", "Counting from the valence-band top, the study from r²SCAN+rVV10's energies, in HSE06's gap of 2.2 eV, has (+1/0) at 1.67 eV. That puts (+1/0) 0.51 eV below HSE06's conduction-band bottom. That study's energy at a charge of 0 isn't plain r²SCAN's, whose self-interaction tends to spread a carrier. The trapped electron's energy is taken from its orbital, as calculated in the same structure without that carrier.", "At a charge of +1, it has 6 Se at 2.71 Å, where Er had 6 Se at 2.82 Å. At a charge of 0, with one unpaired electron and 84% of the atoms' spin on one Zr, it has 6 Se at 2.76 Å, where Er had 6 Se at 2.82 Å.", "With self-interaction taken out, the study in r²SCAN traps an electron 0.51 eV from the conduction-band bottom, at a charge of 0. Methods can differ by half an eV or more on such a carrier, even on one structure.", "The remaining notes are on the crystal's structure and ground state.", "Learned potentials relaxed some other structures of this formula and put them higher, and DFT didn't calculate them, so one may still be lower."]}, "run_times": {"this_property": ["Our DFT code, r²SCAN DFPT permittivity and Born charges with their ground state (14 atoms, 4×4×4 k-mesh, 6×6×6 k-mesh for the field's response in a reduced basis): 3.5 min on 16 vCPUs (AMD EPYC).", "Our DFT code, RPA@r²SCAN dielectric matrix at one q-point with its ground state (14 atoms, 1 k-point, 1,581 empty bands, 150 eV screening cutoff): 37 s on 16 vCPUs (Intel Xeon).", "Our DFT code, DD-RSH-CAM single point (14 atoms, 3×3×3 k-mesh): 47 s on 16 vCPUs (Intel Xeon).", "Our DFT code, r²SCAN single point, 2 runs (14 atoms): 7 s (3×3×3 k-mesh) and 19 s (5×5×5 k-mesh) on 4 vCPUs.", "Our DFT code, r²SCAN single point with band energies, 3 runs (14 atoms): from 10 s (3×3×3 k-mesh, bands at 2 k-points) to 14 s (3×3×3 k-mesh, bands at 22 k-points) on 4 vCPUs, summing to 36 s.", "Our DFT code, HSE06 single point (14 atoms, 3×3×3 k-mesh): 22 s on 16 vCPUs (AMD EPYC).", "Our DFT code, r²SCAN DFPT Γ-point phonons, permittivity and Born charges with their ground state (14 atoms, 4×4×4 k-mesh, 6×6×6 k-mesh for the field's response in a reduced basis): 4.2 min on 16 vCPUs (AMD EPYC).", "pydefect, finite-size charge corrections, 16 runs: 2 to 3 s each on 4 vCPUs, summing to 34 s.", "Its runs, timed or not, include those on the perfect crystal, and the semilocal search for the defect's structures."]}}